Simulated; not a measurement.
{"formula": "Ba2Sr3Zn2", "space_group": "Cmmm", "property": "plasma frequency and Fermi velocity", "method": {"name": "r²SCAN", "program": "The DFT code and BoltzTraP2 26.3.1", "known_error": "In our tests on 28 metals, its plasma frequencies missed the measured ones by 13% in the median and were mostly too high, most of all in the magnets Fe and FeSn, at 1.7 and 2.6 times the measured."}, "notes": ["BoltzTraP2 interpolated the bands from 2277 irreducible k-points. The sums over the Fermi surface are at 300 K, without spin–orbit coupling. The plasma frequency is Drude's, unscreened. All electrons are taken to have one mean free path λ, which isn't calculated. Correlations that make electrons heavier are left out."], "values": {"plasma_frequency_eV": 2.89, "rms_fermi_velocity_1e5_m_per_s": 3.64, "resistivity_times_mean_free_path_1e-16_ohm_m2": 23.1, "lowest_plasma_frequency_eV": 2.07, "highest_plasma_frequency_eV": 3.3, "resistivity_times_mean_free_path_along_best_axis_1e-16_ohm_m2": 18.8, "resistivity_times_mean_free_path_along_worst_axis_1e-16_ohm_m2": 41.4}, "structure": {"cell": {"a": 4.064, "b": 36.649, "c": 4.025}, "sites": [["Ba", "4i", 0, 0.1942, 0], ["Sr", "2c", 0.5, 0, 0.5], ["Sr", "4i", 0, 0.0908, 0], ["Zn", "4j", 0, 0.3606, 0.5]], "relaxed_in": "r²SCAN", "starting_structure": "a calculated one from the Alexandria database"}, "ground_state": {"method": "r²SCAN", "program": "dft", "energy_above_hull_meV_per_atom": 25, "magnetic_order": "none"}, "notes_on_the_results": {"notes": ["The plasma frequency is 3.30 eV along a, 3.14 along c and 2.07 along b, with a root mean square of 2.89. On their own k-mesh, these sums have 1.03 states per eV and atom at the Fermi level.", "The resistivity times λ is 18.8 × 10⁻¹⁶ Ω m² along c, 19.1 along a and 41.4 along b, with a harmonic mean of 23.1."]}, "run_times": {"this_property": ["r²SCAN single point with band energies (7 atoms, 160 k-points, bands at 60 k-points): 20 s on 4 vCPUs (AMD EPYC).", "r²SCAN single point with band energies, 8 runs (7 atoms, 160 k-points): from 12 s (bands at 156 k-points) to 55 s (bands at 2,277 k-points) on 16 vCPUs (AMD EPYC), summing to 3.4 min.", "BoltzTraP2, band interpolation and Boltzmann transport, 5 runs (7 atoms, 7 bands): from 3 s (60 irreducible k-points) to 34 s (2,277 irreducible k-points) on 4 vCPUs (AMD EPYC), summing to 53 s.", "Together these used 59 vCPU-minutes."]}}